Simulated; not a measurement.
{"material": "amorphous Hf₀.₇Al₀.₃O₁.₈₅ on AlGaAs₂", "family": "amorphous insulators on silicon, germanium and other cubic channels", "design": {"channel": "AlGaAs2", "host": "Hf", "guest": "Al", "share": 0.3, "nitrogen": 0}, "what": "one periodic stack of amorphous Hf₀.₇Al₀.₃O₁.₈₅ and AlGaAs₂(001), with two interfaces", "formula": "Al38Ga24Hf33As40O99", "method": "A stack is periodic, with two abrupt interfaces on AlGaAs₂(001), and has no native oxide, interlayer, hydrogen or fixed charge. Both of the channel's faces end in Al and Ga. The insulator has just enough extra anions to take the electrons of the faces' cut bonds. The channel is an unstrained, ordered cell of eight atoms, and not a random alloy. The insulator was melted and quenched between the faces by the learned potential PET-MAD, with every mass set to 25 u, under restraints that keep the channel whole, its back bonds free of anions, the anions apart and the film unpolarised. Then r²SCAN relaxed it for up to about eight steps at one k-point, with the channel's inner planes held, and lined up the two sides by the potentials at their atoms. The insulator's edges are medians over 6 cells of the glass alone, which PET-MAD quenched and r²SCAN relaxed. They are from PBE0 with 1/ε∞ of exact exchange, in one snapshot of PET-MAD's zero-point and 300 K vibrations. The channel's edges are HSE06's at r²SCAN's lattice, with the valence edge raised as spin–orbit coupling raises r²SCAN's. The code is our DFT code, but for the channel's lattice and spin–orbit shift and the glass's ε∞, which are VASP's.", "check_against_measurements": {"summary": "This method failed its check, against internal photoemission from one group on 12 channels and photoemission from seven groups on silicon. Between channels, a change in the insulator's conduction edge over the channel's valence edge was 0.68 eV off (root mean square), where 0.5 was allowed and predicting no change gives 0.70. A change of insulator was 0.69 eV off for electrons, against 0.64, and 0.87 for holes, against 0.92. Without silica, both were about twice as far off as predicting no change. Against internal photoemission, the conduction edges of insulators other than silica lay 0.5 eV too low on silicon, on average, and 0.5 eV too high on germanium. Barriers for holes were 0.7 eV too high on average, and Al₂O₃'s and HfO₂'s on silicon 0.9 to 2.3 eV too high. Nine of the alloy channels weren't compared, SiGe among them. The channel's gap, which the barrier for electrons subtracts, is unchecked, as are the density, the permittivity and the bonds.", "properties": {}}, "caveats": ["The potential feels no long-range field, and it sets where the ions near the interface end up, and so the interface's dipole. Melting eight pairs again in r²SCAN moved their mean barriers by up to 0.7 eV, and the standard errors leave that out.", "A stack has a gap if r²SCAN gives it over 0.3 eV at its one k-point. The others are averaged in, and the mean is unsound if they are the majority.", "By our own rule, a cell is partly crystallised if its cations' strongest Bragg peak is over half a perfect crystal's. Glassy ones have 0.15 to 0.4 of it, and some lie between.", "The hybrid's gaps of these glasses can miss those of real films by about 2 eV either way. Silica's is 9.9 eV against a measured 8.9 (Afanas'ev and Stesmans, 2000)."], "this_stack": {"electron_barrier_ev": 1.555, "hole_barrier_ev": 3.085, "r2scan_gap_at_one_k_point_ev": 2.139}, "mean_of_all_stacks": {"electron_barrier_ev": 1.351, "hole_barrier_ev": 3.29, "percent_with_a_gap": 100.0}, "partly_crystallised": false, "strongest_bragg_peak_of_the_cations": 0.232, "mean_atom_of_the_channel_faces": {"bonds_to_insulator_anions": 2.0, "bonds_to_insulator_cations": 0.125, "bonds_along_the_face": 0.0, "share_with_under_four_bonds": 0.0}, "largest_force_left_ev_angstrom": 0.082, "quench_ps": 13.8, "structure_from_learned_potential": {"lattice_angstrom": [[11.347, 0.0, 0.0], [0.0, 11.347, 0.0], [0.0, 0.0, 29.913]], "sites_fractional": [["Al", 0.976, 0.9582, 0.4791], ["Ga", 0.2679, 0.2641, 0.4601], ["Al", 0.9754, 0.4789, 0.4644], ["Ga", 0.27, 0.7618, 0.4733], ["Al", 0.495, 0.9688, 0.4821], ["Ga", 0.7687, 0.2657, 0.4818], ["Al", 0.4775, 0.475, 0.4775], ["Ga", 0.7779, 0.7417, 0.4806], ["As", 0.1211, 0.374, 0.4212], ["As", 0.3851, 0.1088, 0.4281], ["As", 0.1216, 0.8664, 0.4279], ["As", 0.3806, 0.6206, 0.4284], ["As", 0.6272, 0.3718, 0.4315], ["As", 0.8764, 0.1184, 0.4338], ["As", 0.6324, 0.8633, 0.4329], ["As", 0.8715, 0.6239, 0.4209], ["Al", 0.9931, 0.2404, 0.3796], ["Ga", 0.2481, 0.997, 0.3804], ["Al", 0.001, 0.7482, 0.3777], ["Ga", 0.2514, 0.5042, 0.3784], ["Al", 0.5028, 0.2471, 0.3815], ["Ga", 0.7483, 0.9986, 0.3832], ["Al", 0.5048, 0.7503, 0.3812], ["Ga", 0.7423, 0.4961, 0.3793], ["As", 0.1246, 0.125, 0.3319], ["As", 0.3754, 0.375, 0.3319], ["As", 0.1246, 0.625, 0.3319], ["As", 0.3754, 0.875, 0.3319], ["As", 0.6246, 0.125, 0.3319], ["As", 0.8754, 0.375, 0.3319], ["As", 0.6246, 0.625, 0.3319], ["As", 0.8754, 0.875, 0.3319], ["Al", 0.0, 0.0, 0.2845], ["Ga", 0.25, 0.25, 0.2845], ["Al", 0.0, 0.5, 0.2845], ["Ga", 0.25, 0.75, 0.2845], ["Al", 0.5, 0.0, 0.2845], ["Ga", 0.75, 0.25, 0.2845], ["Al", 0.5, 0.5, 0.2845], ["Ga", 0.75, 0.75, 0.2845], ["As", 0.1246, 0.375, 0.2371], ["As", 0.3754, 0.125, 0.2371], ["As", 0.1246, 0.875, 0.2371], ["As", 0.3754, 0.625, 0.2371], ["As", 0.6246, 0.375, 0.2371], ["As", 0.8754, 0.125, 0.2371], ["As", 0.6246, 0.875, 0.2371], ["As", 0.8754, 0.625, 0.2371], ["Al", 0.0, 0.25, 0.1897], ["Ga", 0.25, 0.0, 0.1897], ["Al", 0.0, 0.75, 0.1897], ["Ga", 0.25, 0.5, 0.1897], ["Al", 0.5, 0.25, 0.1897], ["Ga", 0.75, 0.0, 0.1897], ["Al", 0.5, 0.75, 0.1897], ["Ga", 0.75, 0.5, 0.1897], ["As", 0.1246, 0.125, 0.1423], ["As", 0.3754, 0.375, 0.1423], ["As", 0.1246, 0.625, 0.1423], ["As", 0.3754, 0.875, 0.1423], ["As", 0.6246, 0.125, 0.1423], ["As", 0.8754, 0.375, 0.1423], ["As", 0.6246, 0.625, 0.1423], ["As", 0.8754, 0.875, 0.1423], ["Al", 0.9924, 0.0087, 0.096], ["Ga", 0.25, 0.2508, 0.0947], ["Al", 0.9995, 0.4994, 0.0935], ["Ga", 0.2519, 0.7502, 0.0934], ["Al", 0.5008, 0.9997, 0.0944], ["Ga", 0.7525, 0.2488, 0.0918], ["Al", 0.4964, 0.507, 0.0941], ["Ga", 0.7509, 0.7454, 0.0961], ["As", 0.1282, 0.3775, 0.0462], ["As", 0.3758, 0.1249, 0.0474], ["As", 0.1141, 0.8789, 0.0528], ["As", 0.3831, 0.6372, 0.0415], ["As", 0.6193, 0.3792, 0.048], ["As", 0.8854, 0.1296, 0.0406], ["As", 0.6282, 0.8696, 0.0492], ["As", 0.8682, 0.6197, 0.0471], ["Al", 0.0325, 0.2508, 0.9899], ["Ga", 0.2176, 0.021, 0.0083], ["Al", 0.9886, 0.7578, 0.0052], ["Ga", 0.2736, 0.4838, 0.0012], ["Al", 0.4818, 0.2704, 0.0008], ["Ga", 0.7819, 0.961, 0.005], ["Al", 0.5286, 0.7513, 0.9915], ["Ga", 0.7204, 0.5196, 0.9991], ["O", 0.3396, 0.4419, 0.6219], ["Hf", 0.609, 0.571, 0.5755], ["O", 0.388, 0.8629, 0.4981], ["Al", 0.8433, 0.356, 0.9162], ["O", 0.4616, 0.2911, 0.8596], ["O", 0.2606, 0.9058, 0.8387], ["Hf", 0.4017, 0.9218, 0.8], ["Hf", 0.4459, 0.1132, 0.6068], ["O", 0.5082, 0.5234, 0.8982], ["O", 0.8589, 0.0437, 0.5659], ["O", 0.3657, 0.5449, 0.6982], ["O", 0.8594, 0.6456, 0.909], ["O", 0.4693, 0.7732, 0.6884], ["O", 0.2016, 0.4759, 0.5504], ["O", 0.9461, 0.5151, 0.5883], ["O", 0.8617, 0.8184, 0.741], ["O", 0.2679, 0.3259, 0.6929], ["O", 0.3048, 0.0646, 0.6626], ["O", 0.4795, 0.8835, 0.8624], ["Hf", 0.1407, 0.6476, 0.9155], ["O", 0.7416, 0.3916, 0.7655], ["O", 0.8418, 0.4187, 0.8593], ["O", 0.3049, 0.4688, 0.8478], ["O", 0.2164, 0.2439, 0.5187], ["Hf", 0.3707, 0.41, 0.9074], ["O", 0.0415, 0.3585, 0.8009], ["O", 0.9606, 0.3318, 0.951], ["O", 0.7089, 0.2881, 0.6784], ["O", 0.0821, 0.6698, 0.9756], ["O", 0.8763, 0.8605, 0.5071], ["Hf", 0.068, 0.6999, 0.7486], ["O", 0.0678, 0.1347, 0.6031], ["Hf", 0.6109, 0.8286, 0.6248], ["Al", 0.9127, 0.1438, 0.6052], ["O", 0.5055, 0.0329, 0.7314], ["O", 0.1204, 0.5079, 0.7251], ["Hf", 0.4567, 0.394, 0.6718], ["O", 0.0534, 0.9416, 0.697], ["O", 0.716, 0.2054, 0.5359], ["O", 0.5733, 0.4365, 0.6218], ["O", 0.2813, 0.2222, 0.5996], ["O", 0.9861, 0.5776, 0.5094], ["O", 0.4642, 0.2933, 0.7448], ["Hf", 0.8692, 0.8224, 0.9065], ["O", 0.5548, 0.2111, 0.957], ["O", 0.4439, 0.5298, 0.7858], ["O", 0.2514, 0.5172, 0.9401], ["Hf", 0.0996, 0.6139, 0.559], ["Al", 0.8217, 0.2011, 0.7001], ["O", 0.0814, 0.8634, 0.7786], ["Al", 0.9248, 0.4201, 0.6337], ["O", 0.4824, 0.5062, 0.5354], ["O", 0.6795, 0.6695, 0.7398], ["O", 0.7255, 0.8507, 0.6752], ["O", 0.4726, 0.0898, 0.8108], ["Hf", 0.1812, 0.103, 0.5518], ["O", 0.9289, 0.273, 0.7346], ["Al", 0.718, 0.4202, 0.7093], ["O", 0.0638, 0.812, 0.8957], ["Hf", 0.3293, 0.8774, 0.6794], ["Hf", 0.2131, 0.5064, 0.6664], ["O", 0.1484, 0.1539, 0.7175], ["O", 0.2481, 0.2753, 0.7868], ["Hf", 0.7938, 0.6786, 0.6872], ["O", 0.8951, 0.1121, 0.6623], ["O", 0.2012, 0.761, 0.6996], ["Hf", 0.0655, 0.9283, 0.8422], ["O", 0.1921, 0.6547, 0.7933], ["O", 0.3666, 0.073, 0.901], ["Hf", 0.3326, 0.6359, 0.8252], ["O", 0.1468, 0.1519, 0.9745], ["O", 0.6051, 0.0637, 0.8854], ["O", 0.2891, 0.9747, 0.7443], ["O", 0.2324, 0.2666, 0.8941], ["O", 0.1258, 0.0687, 0.8802], ["Al", 0.6957, 0.0487, 0.5577], ["O", 0.0893, 0.0782, 0.7974], ["Hf", 0.3753, 0.1493, 0.7204], ["Al", 0.1269, 0.0016, 0.746], ["O", 0.8946, 0.9832, 0.8727], ["O", 0.831, 0.495, 0.677], ["O", 0.6283, 0.6442, 0.9716], ["Hf", 0.1719, 0.2042, 0.6522], ["Hf", 0.641, 0.0627, 0.7749], ["O", 0.297, 0.7109, 0.8882], ["Hf", 0.1046, 0.3336, 0.7395], ["O", 0.2362, 0.7279, 0.535], ["O", 0.3817, 0.3681, 0.9763], ["Hf", 0.074, 0.7956, 0.6424], ["O", 0.6861, 0.6618, 0.6313], ["Hf", 0.3358, 0.884, 0.9039], ["O", 0.7174, 0.6248, 0.8367], ["Al", 0.8521, 0.5101, 0.5389], ["Hf", 0.7625, 0.7601, 0.7922], ["Hf", 0.4965, 0.6361, 0.7314], ["O", 0.4826, 0.8464, 0.9468], ["O", 0.3294, 0.0166, 0.5625], ["O", 0.3744, 0.3658, 0.4866], ["O", 0.581, 0.491, 0.7055], ["Hf", 0.1249, 0.2205, 0.8399], ["O", 0.7257, 0.4389, 0.563], ["O", 0.465, 0.214, 0.6644], ["Al", 0.4748, 0.1361, 0.8674], ["O", 0.7804, 0.209, 0.9112], ["Al", 0.5919, 0.9101, 0.9069], ["O", 0.859, 0.2899, 0.6095], ["O", 0.1429, 0.6254, 0.6261], ["O", 0.7553, 0.1642, 0.8158], ["O", 0.9207, 0.893, 0.6308], ["Al", 0.8371, 0.1235, 0.8656], ["O", 0.6909, 0.7936, 0.8995], ["O", 0.7013, 0.9885, 0.9515], ["O", 0.7404, 0.4595, 0.9402], ["O", 0.4608, 0.928, 0.6233], ["O", 0.8964, 0.7812, 0.8379], ["O", 0.8724, 0.3931, 0.4954], ["O", 0.0102, 0.7722, 0.5768], ["Hf", 0.9096, 0.5841, 0.8456], ["O", 0.5021, 0.7293, 0.5804], ["O", 0.7194, 0.8836, 0.5779], ["O", 0.6351, 0.1094, 0.6093], ["O", 0.9722, 0.6954, 0.6845], ["O", 0.2417, 0.9589, 0.9522], ["Hf", 0.6673, 0.6014, 0.9027], ["O", 0.2423, 0.8474, 0.6203], ["O", 0.0663, 0.3625, 0.6567], ["O", 0.7712, 0.0735, 0.7296], ["Al", 0.2231, 0.1202, 0.9218], ["Al", 0.8838, 0.8796, 0.5707], ["O", 0.4917, 0.2622, 0.5727], ["O", 0.7442, 0.6359, 0.5287], ["Hf", 0.6664, 0.292, 0.5963], ["Hf", 0.4004, 0.3616, 0.8014], ["O", 0.9527, 0.2184, 0.8541], ["Hf", 0.8732, 0.9479, 0.6919], ["O", 0.9282, 0.6163, 0.7793], ["O", 0.8903, 0.8528, 0.9756], ["Hf", 0.862, 0.3142, 0.8008], ["O", 0.4307, 0.7534, 0.7829], ["O", 0.0752, 0.0076, 0.518], ["O", 0.6582, 0.9042, 0.7959], ["Hf", 0.3367, 0.3693, 0.5563], ["Al", 0.6635, 0.1315, 0.9343], ["O", 0.5616, 0.0154, 0.5304], ["Hf", 0.3604, 0.8362, 0.5663], ["O", 0.063, 0.5518, 0.8717]]}, "structure_after_r2scan": {"lattice_angstrom": [[11.347, 0.0, 0.0], [0.0, 11.347, 0.0], [0.0, 0.0, 29.913]], "sites_fractional": [["Al", 0.9752, 0.9616, 0.4787], ["Ga", 0.2675, 0.2642, 0.4608], ["Al", 0.9734, 0.4787, 0.4632], ["Ga", 0.2661, 0.7619, 0.4728], ["Al", 0.4917, 0.9694, 0.4808], ["Ga", 0.767, 0.2654, 0.4783], ["Al", 0.4739, 0.4767, 0.4773], ["Ga", 0.7762, 0.7441, 0.4811], ["As", 0.1221, 0.3746, 0.4214], ["As", 0.3834, 0.1097, 0.4281], ["As", 0.1196, 0.8674, 0.4278], ["As", 0.3779, 0.6221, 0.4282], ["As", 0.6244, 0.3742, 0.4308], ["As", 0.8766, 0.119, 0.4323], ["As", 0.6318, 0.8638, 0.4326], ["As", 0.8686, 0.6257, 0.4206], ["Al", 0.9944, 0.2418, 0.3793], ["Ga", 0.2472, 0.9966, 0.3802], ["Al", 0.0002, 0.748, 0.3777], ["Ga", 0.2513, 0.5039, 0.3781], ["Al", 0.5017, 0.2475, 0.3812], ["Ga", 0.7482, 0.998, 0.3825], ["Al", 0.5038, 0.7498, 0.3811], ["Ga", 0.7414, 0.4958, 0.3788], ["As", 0.1246, 0.125, 0.3319], ["As", 0.3754, 0.375, 0.3319], ["As", 0.1246, 0.625, 0.3319], ["As", 0.3754, 0.875, 0.3319], ["As", 0.6246, 0.125, 0.3319], ["As", 0.8754, 0.375, 0.3319], ["As", 0.6246, 0.625, 0.3319], ["As", 0.8754, 0.875, 0.3319], ["Al", 0.0, 0.0, 0.2845], ["Ga", 0.25, 0.25, 0.2845], ["Al", 0.0, 0.5, 0.2845], ["Ga", 0.25, 0.75, 0.2845], ["Al", 0.5, 0.0, 0.2845], ["Ga", 0.75, 0.25, 0.2845], ["Al", 0.5, 0.5, 0.2845], ["Ga", 0.75, 0.75, 0.2845], ["As", 0.1246, 0.375, 0.2371], ["As", 0.3754, 0.125, 0.2371], ["As", 0.1246, 0.875, 0.2371], ["As", 0.3754, 0.625, 0.2371], ["As", 0.6246, 0.375, 0.2371], ["As", 0.8754, 0.125, 0.2371], ["As", 0.6246, 0.875, 0.2371], ["As", 0.8754, 0.625, 0.2371], ["Al", 0.0, 0.25, 0.1897], ["Ga", 0.25, 0.0, 0.1897], ["Al", 0.0, 0.75, 0.1897], ["Ga", 0.25, 0.5, 0.1897], ["Al", 0.5, 0.25, 0.1897], ["Ga", 0.75, 0.0, 0.1897], ["Al", 0.5, 0.75, 0.1897], ["Ga", 0.75, 0.5, 0.1897], ["As", 0.1246, 0.125, 0.1423], ["As", 0.3754, 0.375, 0.1423], ["As", 0.1246, 0.625, 0.1423], ["As", 0.3754, 0.875, 0.1423], ["As", 0.6246, 0.125, 0.1423], ["As", 0.8754, 0.375, 0.1423], ["As", 0.6246, 0.625, 0.1423], ["As", 0.8754, 0.875, 0.1423], ["Al", 0.9926, 0.009, 0.0957], ["Ga", 0.2496, 0.2521, 0.0949], ["Al", 0.9992, 0.5003, 0.0935], ["Ga", 0.2514, 0.7512, 0.0938], ["Al", 0.5006, 0.0007, 0.0944], ["Ga", 0.7525, 0.2495, 0.0923], ["Al", 0.4962, 0.5073, 0.0937], ["Ga", 0.75, 0.7465, 0.0964], ["As", 0.1292, 0.3799, 0.0461], ["As", 0.3766, 0.1276, 0.0473], ["As", 0.1158, 0.8805, 0.0523], ["As", 0.3832, 0.6404, 0.0413], ["As", 0.62, 0.3791, 0.0476], ["As", 0.8855, 0.1327, 0.0403], ["As", 0.6291, 0.8721, 0.0491], ["As", 0.8673, 0.622, 0.0473], ["Al", 0.0339, 0.2532, 0.9903], ["Ga", 0.218, 0.0253, 0.0083], ["Al", 0.9873, 0.7611, 0.0056], ["Ga", 0.2734, 0.4877, 0.0008], ["Al", 0.4807, 0.2731, 0.0002], ["Ga", 0.781, 0.9656, 0.0045], ["Al", 0.5299, 0.7543, 0.9918], ["Ga", 0.7195, 0.523, 0.9997], ["O", 0.3381, 0.4563, 0.6215], ["Hf", 0.6066, 0.572, 0.5749], ["O", 0.3848, 0.8632, 0.4963], ["Al", 0.8447, 0.3603, 0.9177], ["O", 0.4625, 0.2936, 0.8573], ["O", 0.2628, 0.9086, 0.839], ["Hf", 0.4039, 0.9222, 0.8019], ["Hf", 0.4397, 0.1127, 0.6055], ["O", 0.5136, 0.5249, 0.8984], ["O", 0.8531, 0.048, 0.566], ["O", 0.3772, 0.5583, 0.6978], ["O", 0.8646, 0.6504, 0.9091], ["O", 0.4748, 0.7795, 0.6883], ["O", 0.1966, 0.4761, 0.5458], ["O", 0.9367, 0.5066, 0.5873], ["O", 0.8773, 0.8158, 0.7429], ["O", 0.2547, 0.352, 0.6906], ["O", 0.314, 0.0622, 0.6617], ["O", 0.4838, 0.8889, 0.8628], ["Hf", 0.1442, 0.655, 0.9165], ["O", 0.7512, 0.4195, 0.7717], ["O", 0.8465, 0.4251, 0.8623], ["O", 0.3075, 0.4741, 0.8484], ["O", 0.2134, 0.2438, 0.5186], ["Hf", 0.375, 0.413, 0.9076], ["O", 0.0394, 0.3711, 0.8022], ["O", 0.9638, 0.3351, 0.9512], ["O", 0.7053, 0.2735, 0.6972], ["O", 0.0812, 0.6739, 0.9759], ["O", 0.8736, 0.8655, 0.5063], ["Hf", 0.0581, 0.712, 0.7475], ["O", 0.0617, 0.1457, 0.6038], ["Hf", 0.6106, 0.8272, 0.626], ["Al", 0.9058, 0.1436, 0.6075], ["O", 0.5301, 0.0445, 0.7261], ["O", 0.1092, 0.5171, 0.7234], ["Hf", 0.4559, 0.4018, 0.6711], ["O", 0.0686, 0.9353, 0.6965], ["O", 0.7073, 0.1992, 0.5302], ["O", 0.5747, 0.4323, 0.6202], ["O", 0.2772, 0.2269, 0.6002], ["O", 0.9794, 0.5774, 0.5083], ["O", 0.4524, 0.3029, 0.7416], ["Hf", 0.8745, 0.8272, 0.9065], ["O", 0.5481, 0.2193, 0.9537], ["O", 0.4393, 0.5344, 0.7847], ["O", 0.2549, 0.5233, 0.9396], ["Hf", 0.0957, 0.6121, 0.557], ["Al", 0.8284, 0.1916, 0.7064], ["O", 0.088, 0.8731, 0.7784], ["Al", 0.9127, 0.4136, 0.6338], ["O", 0.477, 0.5097, 0.5352], ["O", 0.6831, 0.6765, 0.7403], ["O", 0.7382, 0.8462, 0.6732], ["O", 0.4754, 0.0911, 0.8073], ["Hf", 0.1748, 0.1077, 0.5533], ["O", 0.9308, 0.2692, 0.7398], ["Al", 0.718, 0.4172, 0.7152], ["O", 0.069, 0.8208, 0.8965], ["Hf", 0.3296, 0.8764, 0.6774], ["Hf", 0.2202, 0.5369, 0.6712], ["O", 0.1542, 0.1589, 0.7165], ["O", 0.242, 0.2906, 0.7877], ["Hf", 0.7914, 0.671, 0.6862], ["O", 0.8926, 0.1096, 0.6643], ["O", 0.2046, 0.7397, 0.6946], ["Hf", 0.0694, 0.9353, 0.8423], ["O", 0.1874, 0.6613, 0.7906], ["O", 0.366, 0.0762, 0.8973], ["Hf", 0.3249, 0.6397, 0.8241], ["O", 0.1486, 0.1554, 0.9745], ["O", 0.6066, 0.0693, 0.884], ["O", 0.3005, 0.974, 0.7425], ["O", 0.2353, 0.2713, 0.8944], ["O", 0.1259, 0.0752, 0.8804], ["Al", 0.6916, 0.0437, 0.5568], ["O", 0.1008, 0.0859, 0.7974], ["Hf", 0.3944, 0.1452, 0.7176], ["Al", 0.1367, 0.0089, 0.7457], ["O", 0.8937, 0.9879, 0.8721], ["O", 0.8239, 0.4883, 0.6773], ["O", 0.6301, 0.6484, 0.9718], ["Hf", 0.1669, 0.2205, 0.653], ["Hf", 0.6521, 0.0625, 0.7748], ["O", 0.2984, 0.7165, 0.8874], ["Hf", 0.1017, 0.3434, 0.7397], ["O", 0.2334, 0.7284, 0.5344], ["O", 0.3814, 0.3729, 0.9767], ["Hf", 0.075, 0.7936, 0.6384], ["O", 0.6811, 0.6587, 0.6316], ["Hf", 0.34, 0.888, 0.9045], ["O", 0.7224, 0.631, 0.8376], ["Al", 0.8475, 0.5082, 0.5371], ["Hf", 0.7699, 0.762, 0.7932], ["Hf", 0.5036, 0.6415, 0.7334], ["O", 0.4856, 0.8494, 0.9468], ["O", 0.3235, 0.0181, 0.5619], ["O", 0.3735, 0.3661, 0.4866], ["O", 0.5849, 0.4934, 0.7059], ["Hf", 0.1256, 0.2288, 0.8403], ["O", 0.7157, 0.4364, 0.5561], ["O", 0.4621, 0.2231, 0.6612], ["Al", 0.4761, 0.1392, 0.8646], ["O", 0.7801, 0.2147, 0.9114], ["Al", 0.5963, 0.916, 0.9076], ["O", 0.8379, 0.2856, 0.6108], ["O", 0.1353, 0.6224, 0.6226], ["O", 0.7551, 0.171, 0.816], ["O", 0.9334, 0.9052, 0.6281], ["Al", 0.8368, 0.1287, 0.8659], ["O", 0.6958, 0.8001, 0.9], ["O", 0.6961, 0.9967, 0.9521], ["O", 0.7427, 0.4636, 0.9413], ["O", 0.4601, 0.9267, 0.6218], ["O", 0.9055, 0.7849, 0.8382], ["O", 0.871, 0.391, 0.4931], ["O", 0.0039, 0.7696, 0.5746], ["Hf", 0.9158, 0.5868, 0.8461], ["O", 0.5037, 0.7307, 0.5796], ["O", 0.7198, 0.8826, 0.5788], ["O", 0.6285, 0.1114, 0.6066], ["O", 0.9658, 0.7024, 0.6809], ["O", 0.247, 0.9657, 0.952], ["Hf", 0.6719, 0.6053, 0.9033], ["O", 0.2437, 0.8453, 0.6183], ["O", 0.0429, 0.3499, 0.6593], ["O", 0.7936, 0.057, 0.7351], ["Al", 0.2253, 0.1237, 0.9215], ["Al", 0.8838, 0.8845, 0.57], ["O", 0.4823, 0.259, 0.568], ["O", 0.7419, 0.6377, 0.5287], ["Hf", 0.6554, 0.2893, 0.5873], ["Hf", 0.3969, 0.3673, 0.8007], ["O", 0.9535, 0.2219, 0.854], ["Hf", 0.8853, 0.9408, 0.6919], ["O", 0.9291, 0.6197, 0.7798], ["O", 0.8905, 0.8578, 0.9757], ["Hf", 0.863, 0.322, 0.8027], ["O", 0.4299, 0.7554, 0.7834], ["O", 0.0712, 0.0117, 0.5187], ["O", 0.6616, 0.9034, 0.7959], ["Hf", 0.3325, 0.3749, 0.5569], ["Al", 0.6603, 0.1393, 0.9334], ["O", 0.5563, 0.006, 0.5307], ["Hf", 0.3621, 0.8382, 0.5645], ["O", 0.0718, 0.5626, 0.8707]]}, "definitions": "The barrier for holes is the channel's valence edge less the insulator's, and that for electrons is the insulator's conduction edge less the channel's. By our own rule, the glass's valence edge passes over one filled level for every 20 anions, which in oxides usually puts it 0.2 to 0.7 eV under the highest, and with nitrogen can put it further. Its conduction edge passes over up to as many empty levels that are spread over fewer than ten atoms.", "run_times": ["r²SCAN and HSE06 on the channel's crystal in our DFT code (8 atoms): 41 s on 16 vCPUs (AMD EPYC).", "melt, quench and vibrations of the glass with PET-MAD, 6 runs (114 atoms): 2,317 to 2,909 s each on 4 vCPUs (AMD EPYC).", "r²SCAN relaxation of the glass in our DFT code, 6 runs (114 atoms): 196 to 564 s each on 16 vCPUs (AMD EPYC, Intel Xeon).", "levels of the glass in our DFT code, once with HSE06 and twice with dielectric-dependent PBE0, 6 runs (114 atoms): 466 to 752 s each on 16 vCPUs (AMD EPYC).", "melt and quench of the insulator on the channel with PET-MAD, 10 runs (234 atoms): 655 to 1,083 s each on 16 vCPUs (AMD EPYC, Intel Xeon).", "r²SCAN relaxation of the stack in our DFT code, 10 runs (234 atoms): 246 to 493 s each on 16 vCPUs (AMD EPYC, Intel Xeon)."]}